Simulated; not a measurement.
{"formula": "Li3VO4", "space_group": "Pnma", "property": "effective masses", "method": {"name": "r²SCAN without spin–orbit coupling or phonons, as the bare bands' conductivity masses, averaged over each edge's carriers at 300 K", "program": "The DFT code and BoltzTraP2 26.3.1"}, "notes": ["A carrier's mass is the harmonic mean over directions.", "The distance to the next band is the least at one k-point, among the states within 0.1 eV of the edge.", "Values are capped at 50 mₑ. A heavier mass is only rough, and the interpolation's noise can make it far too light.", "Coordinates of k are in the reciprocal axes of the conventional cell.", "The remaining notes are on the crystal's structure and ground state.", "In a chromate or an alkali metal's vanadate, the gap in r²SCAN can be too wide, as four were by 15 to 23% in our tests."], "caution": "Some of these results are doubtful; see the notes after them.", "structure": {"cell": {"a": 10.795, "b": 6.294, "c": 5.052}, "sites": [["Li", "4c", 0.079, 0.25, 0.1931], ["Li", "8d", 0.1665, 0.5042, 0.812], ["V", "4c", 0.4141, 0.25, 0.8169], ["O", "4c", 0.0635, 0.25, 0.7942], ["O", "4c", 0.4137, 0.25, 0.157], ["O", "8d", 0.1616, 0.5275, 0.2073]], "relaxed_in": "r²SCAN", "starting_structure": "a calculated one from the Materials Project"}, "values": {"electron_mass_mₑ": 19, "electron_masses_by_direction_mₑ": {"along c": 9.3, "along b": 30, "along a": "over 50"}, "electron_density_of_states_mass_mₑ": 25, "effective_density_of_conduction_states_at_300_K_per_cm3": 3.1e+21, "conduction_bottom_at": "near k = (0.06, 0.37, 0.43)", "distance_to_the_next_conduction_band_eV": 0.0, "hole_mass_mₑ": 6.1, "hole_masses_by_direction_mₑ": {"along b": 4.7, "along c": 5.3, "along a": 11}, "hole_density_of_states_mass_mₑ": 14, "effective_density_of_valence_states_at_300_K_per_cm3": 1.4e+21, "valence_top_at": "Γ", "distance_to_the_next_valence_band_eV": 0.0}, "ground_state": {"method": "r²SCAN", "program": "dft", "energy_above_hull_meV_per_atom": 5, "magnetic_order": "none"}, "notes_on_the_results": {"notes": ["Electrons, whose edge lies at a point near k = (0.06, 0.37, 0.43): 9.35 mₑ along c, 30.4 along b and 64 along a, with a harmonic mean of 19.3. Their density-of-states mass, with all bands and valleys, is 24.7 mₑ. At the edge's own wavevector, the next band lies 0.01 eV higher. Among the states within 0.1 eV of the edge, that vertical distance falls to zero.", "The valence band comes within 0.02 eV of its top at a point near k = (0.06, 0.37, 0.43) too.", "The remaining notes are on the crystal's structure and ground state.", "The crystal lies 5 meV per atom above another structure of this formula, a measured one (COD 1528868) in space group Pmn2_1."], "on_the_method": {"known_error": "We have no test on bands as narrow as its electrons' and holes', whose masses depend strongly on the functional, and whose real carriers often hop as small polarons."}}, "run_times": {"this_property": ["r²SCAN single point with band energies, 5 runs (32 atoms, 36 k-points): from 9 s (bands at 36 k-points) to 36 s (bands at 320 k-points) on 16 vCPUs (AMD EPYC), summing to 1.9 min.", "r²SCAN single point with band energies (32 atoms, 36 k-points, bands at 2 k-points): 11 s on 4 vCPUs (AMD EPYC).", "BoltzTraP2, band interpolation and Boltzmann transport (32 atoms, 18 bands, 447 irreducible k-points): 6 s on 4 vCPUs (Intel Xeon).", "Together these used 32 vCPU-minutes."]}}